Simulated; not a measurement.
{"formula": "Li2BaPa2O7", "space_group": "I4/mmm", "property": "spin–orbit splittings at the band edges", "method": {"name": "r²SCAN with spin–orbit coupling", "program": "dft", "known_error": "In our tests on 11 semiconductors with no atom heavier than tellurium, r²SCAN's split-off energies were typically 5% under the measured ones (in Carrier and Wei, arXiv:cond-mat/0403409), while its gaps are usually too narrow, and its spin splittings have had only one test against measurement (Sakano et al., arXiv:1205.3005)."}, "notes": ["The bands, and so the gap, were made self-consistent with spin–orbit coupling, with no atom moved.", "The crystal has an inversion, which with time reversal keeps every level twofold, so no band's spins are split.", "Coordinates of k are in the reciprocal axes of the conventional cell.", "The remaining notes are on the crystal's structure and ground state.", "Few compounds of Pa have been made, so a missing competing phase is likelier than usual.", "Where empty 5f levels set the gap, that in r²SCAN can be far narrower than a hybrid functional's, and we haven't tested it against measurement.", "With spin–orbit coupling a gap in r²SCAN is usually too narrow, so it needn't be nearer the real one than the gap without."], "structure": {"cell": {"a": 4.348, "c": 19.028}, "sites": [["Li", "4d", 0, 0.5, 0.25], ["Ba", "2a", 0, 0, 0], ["Pa", "4e", 0, 0, 0.3824], ["O", "2b", 0, 0, 0.5], ["O", "4e", 0, 0, 0.2743], ["O", "8g", 0, 0.5, 0.1044]], "relaxed_in": "r²SCAN", "starting_structure": "a calculated one from the Alexandria database"}, "values": {"r²SCAN_gap_without_the_coupling_eV": 3.5, "r²SCAN_gap_with_the_coupling_eV": 2.99, "valence_top_at": "Γ", "conduction_bottom_at": "zone-boundary point k = (0.5, 0.5, 0)", "valence_spin_splitting_meV": 0, "valence_spin_splitting_coefficient_α_eV_Å": 0, "conduction_spin_splitting_meV": 0, "conduction_spin_splitting_coefficient_α_eV_Å": 0}, "ground_state": {"method": "r²SCAN", "program": "dft", "energy_above_hull_meV_per_atom": 56, "magnetic_order": "none"}, "notes_on_the_results": {"notes": ["Without the coupling, neither edge is a threefold level that lies clear of the other bands, so no split-off energy is given."]}, "run_times": {"this_property": ["r²SCAN+SOC single point with band energies (12 atoms, 64 k-points, with a search for the band edges over many further k-points): 14 s on 16 vCPUs (Intel Xeon)."]}}